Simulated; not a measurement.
{"formula": "Y2AgZn3", "space_group": "Fmmm", "property": "electric field gradients and quadrupole couplings", "method": {"name": "r²SCAN", "program": "dft", "known_error": "In our tests on 74 crystals, 83 quadrupole couplings of various elements lay typically 10% from the measured ones, and within 25% four times in five, though small ones can be far off."}, "notes": ["The gradients are for atoms at rest. Vzz is the tensor's principal value of largest size. A coupling is the size of eQVzz/h, for the isotope's tabulated quadrupole moment Q (Stone, IAEA, INDC(NDS)-0833, 2021). A site's number counts its element's sites in the structure's order."], "caution": "Some of these results are doubtful; see the notes after them.", "structure": {"cell": {"a": 7.04, "b": 8.954, "c": 15.604}, "sites": [["Y", "8f", 0.25, 0.25, 0.25], ["Y", "8g", 0.2472, 0, 0], ["Ag", "8i", 0, 0, 0.1672], ["Zn", "8i", 0, 0, 0.3368], ["Zn", "16m", 0, 0.2452, 0.4185]], "relaxed_in": "r²SCAN", "starting_structure": "a calculated one from the Alexandria database"}, "values": {"sites": {"Y1": {"Vzz_1e21_V_per_m2": -2.12, "asymmetry": 0.18}, "Y2": {"Vzz_1e21_V_per_m2": -3.38, "asymmetry": 0.08}, "Ag": {"Vzz_1e21_V_per_m2": 14.4, "asymmetry": 0.08}, "Zn1": {"Vzz_1e21_V_per_m2": 9.41, "asymmetry": 0.07, "Vzz_axis": "along a", "isotope": "67Zn", "quadrupole_coupling_size_MHz": 27.8, "highest_NQR_line_MHz": 8.32}, "Zn2": {"Vzz_1e21_V_per_m2": 8.15, "asymmetry": 0.04, "Vzz_axis": "along a", "isotope": "67Zn", "quadrupole_coupling_size_MHz": 24.0, "highest_NQR_line_MHz": 7.21}}}, "ground_state": {"method": "r²SCAN", "program": "dft", "energy_above_hull_meV_per_atom": 27, "magnetic_order": "none"}, "notes_on_the_results": {"notes": ["At Y1, Y2 and Ag, a coarser mesh of k-points may change the gradient by up to a quarter, or by 0.04 × 10²¹ V/m² where it is small."]}, "run_times": {"this_property": ["r²SCAN single point with electric field gradients, 2 runs (12 atoms): 12 s (384 k-points) and 21 s (768 k-points) on 16 vCPUs (AMD EPYC)."]}}